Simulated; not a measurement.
{"material": "amorphous Er₀.₈Ba₀.₂O₀.₈₅N₀.₃₇ on GaN", "family": "amorphous insulators on GaN and silicon carbide", "design": {"channel": "GaN", "host": "Er", "guest": "Ba", "share": 0.2, "nitrogen": 0.3}, "what": "one cell of amorphous Er₀.₈Ba₀.₂O₀.₈₅N₀.₃₇", "formula": "Ba9Er36N16O39", "method": "Quenched from the melt with the learned potential PET-MAD, which also gave the vibrations, and relaxed with its cell in r²SCAN (our DFT code). The gap with vibrations is from one snapshot, so its difference from the gap at rest is noisy. A gap is at Γ. It passes over one filled level for every 20 anions, and up to as many empty ones that are spread over fewer than ten atoms. The optical permittivity is from r²SCAN in VASP.", "check_against_measurements": {"summary": "Barriers for holes were compared with 18 photoemission values from three groups, mostly of simple oxides on GaN. A change of insulator within one group's values was 0.63 eV off, against 1.03 eV for predicting no change, but among the metal oxides alone it was hardly better than predicting no change. Barriers for electrons failed the same check (1.6 eV off, no better than no change), and oxynitrides, the interface's own dipole and the other properties are unchecked.", "properties": {"barrier for holes": {"bar": "missed, with an error in a change of 0.63 eV, where 0.5 was allowed and predicting no change gives 1.03", "least_change_taken_as_resolved": "0.65 eV"}}, "failed": {"barrier for electrons": "an error in a change of 1.63 eV, against a bar of 0.50 and 1.60 for predicting no change"}}, "known_limit": "Against 12 measured cases on GaN and SiC, ten of this method's conduction edges were within about 0.8 eV, as often high as low. MgO's was about 3 eV too low, and that of an oxide of Al and Ti 1.5 eV too high. So a change in the barrier for electrons between insulators was no better than predicting none. Where our DFT code holds a lanthanide's 4f shell in the core, it uses pslibrary's PAW files with an added f projector. That projector was set by agreement with VASP, so a repeat in VASP isn't wholly independent.", "caveats": ["The learned potential treated Er as Y. DFT has Er with its 4f shell in the core, so the edges leave out any 4f levels.", "By our own rule, a cell is partly crystallised if its cations' strongest Bragg peak is over half a perfect crystal's. Glassy ones have 0.15 to 0.4 of it, and some lie between.", "The hybrid's gaps of these glasses can miss those of real films by about 2 eV either way. Silica's is 9.9 eV against a measured 8.9 (Afanas'ev and Stesmans, 2000), and MgO's barriers on GaN are 2.3 eV for holes and 0.1 for electrons, against a measured 1.2 and 2.8 (Supardan and colleagues, 2019)."], "quench_ps": 13.8, "partly_crystallised": false, "density_g_cm3": 7.664, "optical_permittivity_zz": 4.307, "gap_ev": {"r2scan": 1.889, "hse06": 2.56, "dielectric_dependent_pbe0": 3.149, "dielectric_dependent_pbe0_with_vibrations": 3.116}, "cations": {"Ba": {"anions_around": 5.556, "median_bond_angstrom": 2.75}, "Er": {"anions_around": 5.278, "median_bond_angstrom": 2.241}}, "largest_force_left_ev_angstrom": 0.225, "structure_from_learned_potential": {"lattice_angstrom": [[12.182, 0.0, 0.0], [0.0, 12.182, 0.0], [0.0, 0.0, 12.182]], "sites_fractional": [["Er", 0.3236, 0.3252, 0.7997], ["Er", 0.2406, 0.3355, 0.04], ["O", 0.6357, 0.2261, 0.3267], ["Ba", 0.8307, 0.8536, 0.0324], ["Ba", 0.5484, 0.7446, 0.5052], ["O", 0.937, 0.46, 0.0733], ["Er", 0.1049, 0.1518, 0.7608], ["Ba", 0.4712, 0.5617, 0.0674], ["O", 0.8375, 0.7866, 0.2901], ["O", 0.5873, 0.3638, 0.1215], ["Er", 0.4637, 0.802, 0.8477], ["N", 0.2068, 0.8239, 0.537], ["Er", 0.2698, 0.6266, 0.2888], ["Ba", 0.089, 0.4017, 0.6195], ["N", 0.3945, 0.2595, 0.4318], ["O", 0.9378, 0.2175, 0.0121], ["N", 0.6169, 0.7169, 0.7906], ["Er", 0.3129, 0.9073, 0.6668], ["O", 0.4668, 0.1482, 0.9799], ["O", 0.6139, 0.479, 0.87], ["Er", 0.5434, 0.9096, 0.1626], ["Er", 0.7385, 0.6161, 0.8909], ["Er", 0.5703, 0.0378, 0.6459], ["N", 0.1331, 0.4392, 0.9358], ["O", 0.6057, 0.1902, 0.5602], ["O", 0.913, 0.2491, 0.2919], ["N", 0.5895, 0.4784, 0.599], ["O", 0.1664, 0.0298, 0.645], ["Er", 0.0901, 0.5692, 0.0883], ["O", 0.4358, 0.0133, 0.272], ["Er", 0.2698, 0.0209, 0.2064], ["N", 0.2093, 0.1813, 0.9153], ["Ba", 0.7248, 0.3561, 0.7344], ["O", 0.1398, 0.2556, 0.4397], ["Ba", 0.7978, 0.185, 0.4642], ["Er", 0.2561, 0.6504, 0.5768], ["Er", 0.9614, 0.3918, 0.8987], ["Er", 0.2738, 0.7875, 0.0354], ["O", 0.3733, 0.6628, 0.9067], ["Er", 0.7141, 0.6731, 0.2356], ["O", 0.3608, 0.7005, 0.4217], ["O", 0.695, 0.2076, 0.9144], ["Er", 0.265, 0.3657, 0.3526], ["Er", 0.2663, 0.1434, 0.5216], ["Er", 0.323, 0.8762, 0.4065], ["Er", 0.0834, 0.0972, 0.0127], ["O", 0.5778, 0.7722, 0.272], ["O", 0.121, 0.7027, 0.9695], ["O", 0.3886, 0.4695, 0.2717], ["N", 0.3777, 0.3994, 0.9583], ["N", 0.0779, 0.6411, 0.2622], ["O", 0.7223, 0.6805, 0.0589], ["O", 0.6714, 0.5218, 0.3267], ["N", 0.6864, 0.9897, 0.076], ["N", 0.9428, 0.0024, 0.4199], ["O", 0.1956, 0.5111, 0.4385], ["O", 0.855, 0.7495, 0.8319], ["Er", 0.048, 0.1354, 0.3451], ["Ba", 0.7348, 0.1963, 0.1415], ["O", 0.1981, 0.0244, 0.3762], ["N", 0.9188, 0.5026, 0.517], ["Er", 0.5415, 0.3153, 0.9528], ["O", 0.9313, 0.836, 0.6182], ["N", 0.946, 0.2506, 0.7617], ["N", 0.4131, 0.0063, 0.5338], ["Er", 0.9946, 0.3154, 0.154], ["Er", 0.6011, 0.0439, 0.9254], ["Er", 0.5069, 0.1229, 0.3985], ["O", 0.8638, 0.5092, 0.7979], ["Er", 0.7478, 0.8262, 0.7115], ["Er", 0.8499, 0.1286, 0.8544], ["O", 0.7176, 0.0058, 0.7803], ["O", 0.2622, 0.8376, 0.2347], ["O", 0.1427, 0.4066, 0.2084], ["O", 0.9979, 0.0267, 0.8708], ["O", 0.4895, 0.2856, 0.7571], ["O", 0.1312, 0.1591, 0.18], ["O", 0.3957, 0.7358, 0.6722], ["Er", 0.5541, 0.3889, 0.289], ["Er", 0.0614, 0.929, 0.5421], ["O", 0.2305, 0.246, 0.6659], ["N", 0.7598, 0.7026, 0.5554], ["Er", 0.7374, 0.5356, 0.496], ["N", 0.1135, 0.6201, 0.6987], ["Er", 0.2215, 0.5771, 0.8473], ["O", 0.271, 0.8798, 0.8415], ["Er", 0.9305, 0.6329, 0.6593], ["Er", 0.4897, 0.3293, 0.5843], ["Er", 0.8165, 0.8554, 0.4589], ["Ba", 0.0377, 0.836, 0.2556], ["N", 0.4373, 0.891, 0.0166], ["O", 0.2739, 0.6219, 0.1139], ["O", 0.3308, 0.4872, 0.7107], ["O", 0.1982, 0.9646, 0.0515], ["Ba", 0.0619, 0.8266, 0.8126], ["Er", 0.3392, 0.0307, 0.9262], ["O", 0.4669, 0.9841, 0.787], ["Er", 0.5045, 0.5626, 0.7459], ["Er", 0.0275, 0.5108, 0.3678], ["O", 0.6769, 0.9331, 0.5475]]}, "structure_after_r2scan": {"lattice_angstrom": [[11.967, -0.313, 0.039], [-0.313, 11.757, 0.124], [0.039, 0.124, 12.491]], "sites_fractional": [["Er", 0.3526, 0.2804, 0.7999], ["Er", 0.2186, 0.3289, 0.9923], ["O", 0.6463, 0.2252, 0.3324], ["Ba", 0.8198, 0.8888, 0.074], ["Ba", 0.556, 0.7203, 0.548], ["O", 0.0381, 0.3991, 0.0126], ["Er", 0.09, 0.1803, 0.7865], ["Ba", 0.4791, 0.5742, 0.07], ["O", 0.7992, 0.8292, 0.2785], ["O", 0.567, 0.3567, 0.1236], ["Er", 0.4668, 0.8064, 0.833], ["N", 0.1845, 0.8504, 0.5644], ["Er", 0.3291, 0.6482, 0.3034], ["Ba", 0.1478, 0.4086, 0.6008], ["N", 0.412, 0.2727, 0.4041], ["O", 0.9157, 0.1468, 0.0423], ["N", 0.6211, 0.7224, 0.7796], ["Er", 0.2965, 0.9446, 0.684], ["O", 0.4431, 0.1707, 0.9275], ["O", 0.6292, 0.4895, 0.8916], ["Er", 0.5178, 0.9039, 0.1588], ["Er", 0.7393, 0.6429, 0.9023], ["Er", 0.5647, 0.0395, 0.6441], ["N", 0.1691, 0.3628, 0.8159], ["O", 0.6087, 0.1961, 0.5642], ["O", 0.9435, 0.2709, 0.297], ["N", 0.6079, 0.4947, 0.5904], ["O", 0.1617, 0.0848, 0.6514], ["Er", 0.1122, 0.5392, 0.1127], ["O", 0.4213, 0.0065, 0.2718], ["Er", 0.2451, 0.9891, 0.2172], ["N", 0.1923, 0.1534, 0.9382], ["Ba", 0.7398, 0.3689, 0.7377], ["O", 0.1467, 0.2728, 0.4244], ["Ba", 0.8053, 0.2161, 0.474], ["Er", 0.2593, 0.6822, 0.6031], ["Er", 0.0049, 0.439, 0.8457], ["Er", 0.2673, 0.7645, 0.0104], ["O", 0.3758, 0.6681, 0.9052], ["Er", 0.6919, 0.6811, 0.2401], ["O", 0.3631, 0.7203, 0.4574], ["O", 0.6844, 0.2186, 0.9288], ["Er", 0.2769, 0.3712, 0.3189], ["Er", 0.2743, 0.1633, 0.511], ["Er", 0.308, 0.8934, 0.4356], ["Er", 0.0664, 0.0446, 0.0128], ["O", 0.524, 0.7366, 0.2404], ["O", 0.1363, 0.629, 0.9537], ["O", 0.411, 0.4908, 0.2701], ["N", 0.372, 0.4153, 0.9267], ["N", 0.9924, 0.5612, 0.2377], ["O", 0.7034, 0.6831, 0.0702], ["O", 0.6748, 0.5162, 0.3182], ["N", 0.6539, 0.0052, 0.0802], ["N", 0.9379, 0.0168, 0.4578], ["O", 0.2013, 0.5202, 0.3837], ["O", 0.8331, 0.8056, 0.8854], ["Er", 0.0515, 0.1272, 0.3559], ["Ba", 0.726, 0.2016, 0.1449], ["O", 0.2046, 0.042, 0.381], ["N", 0.92, 0.4644, 0.5157], ["Er", 0.5442, 0.3338, 0.9561], ["O", 0.9241, 0.825, 0.6624], ["N", 0.93, 0.2722, 0.7899], ["N", 0.4077, 0.0288, 0.5366], ["Er", 0.0113, 0.2691, 0.1399], ["Er", 0.5836, 0.0568, 0.9246], ["Er", 0.5051, 0.1216, 0.3925], ["O", 0.8681, 0.5591, 0.7915], ["Er", 0.7605, 0.8584, 0.7376], ["Er", 0.8413, 0.1368, 0.8786], ["O", 0.7027, 0.0235, 0.7905], ["O", 0.2345, 0.8232, 0.2865], ["O", 0.1777, 0.3628, 0.1706], ["O", 0.9879, 0.0321, 0.8562], ["O", 0.5166, 0.3377, 0.7522], ["O", 0.0955, 0.1063, 0.1845], ["O", 0.3868, 0.7894, 0.6794], ["Er", 0.5537, 0.3823, 0.2894], ["Er", 0.0391, 0.9516, 0.5896], ["O", 0.3257, 0.2819, 0.6299], ["N", 0.8061, 0.702, 0.493], ["Er", 0.7515, 0.5288, 0.4727], ["N", 0.1072, 0.5995, 0.6998], ["Er", 0.2561, 0.5457, 0.832], ["O", 0.2438, 0.8834, 0.8443], ["Er", 0.9348, 0.6264, 0.6339], ["Er", 0.4963, 0.3374, 0.5742], ["Er", 0.7993, 0.879, 0.4484], ["Ba", 0.0115, 0.7446, 0.3306], ["N", 0.4283, 0.8894, 0.0089], ["O", 0.2705, 0.6387, 0.1378], ["O", 0.3558, 0.5429, 0.686], ["O", 0.1868, 0.9236, 0.0612], ["Ba", 0.041, 0.7819, 0.8362], ["Er", 0.3237, 0.0189, 0.9351], ["O", 0.4522, 0.9976, 0.7859], ["Er", 0.5236, 0.534, 0.7539], ["Er", 0.0172, 0.4389, 0.3647], ["O", 0.6737, 0.923, 0.57]]}, "run_times": ["r²SCAN and HSE06 on the channel's crystal in our DFT code (4 atoms): 11 s on 16 vCPUs (Intel Xeon).", "melt, quench and vibrations of the glass with PET-MAD, 6 runs (100 atoms): 1,430 to 2,429 s each on 4 vCPUs (AMD EPYC).", "r²SCAN relaxation of the glass in our DFT code, 6 runs (100 atoms): 231 to 863 s each on 16 vCPUs (Intel Xeon).", "levels of the glass in our DFT code, once with HSE06 and twice with dielectric-dependent PBE0, 6 runs (100 atoms): 412 to 909 s each on 16 vCPUs (Intel Xeon).", "melt and quench of the insulator on the channel with PET-MAD, 10 runs (278 atoms): 721 to 1,579 s each on 16 vCPUs (AMD EPYC, Intel Xeon).", "r²SCAN relaxation of the stack in our DFT code, 10 runs (368 atoms): 763 to 2,109 s each on 16 vCPUs (Intel Xeon)."]}